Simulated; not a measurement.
{"formula": "C20H14MnO10", "space_group": "P-1", "property": "band gap", "method": {"name": "HSE06, without phonons or spin–orbit coupling", "program": "dft", "known_error": "In our tests on eight chalcogenides of divalent manganese, HSE06 missed the measured gap by 0.3 eV on average, and was about 1 eV too narrow in the one oxide."}, "notes": ["Coordinates of k are in the reciprocal axes of the conventional cell.", "The remaining notes are on the crystal's structure and ground state.", "r²SCAN+rVV10 can choose the wrong magnetic order, or give one to a crystal that really has none."], "caution": "The crystal's structure or ground state is in some doubt; see the notes after the results.", "values": {"band_gap_eV": 2.38, "gap_type": "direct", "valence_top_at": "zone-boundary point k = (0.5, −0.5, 0)", "conduction_bottom_at": "zone-boundary point k = (0.5, −0.5, 0)", "least_direct_gap_eV": 2.38}, "structure": {"cell": {"a": 6.58, "b": 6.721, "c": 10.326, "alpha": 94.7, "beta": 90.73, "gamma": 112.52}, "sites": [["Mn", "1a", 0, 0, 0], ["H", "2i", 0.1253, 0.6791, 0.9226], ["H", "2i", 0.1321, 0.4198, 0.0755], ["H", "2i", 0.0893, 0.6876, 0.4589], ["H", "2i", 0.1655, 0.6853, 0.6962], ["H", "2i", 0.1567, 0.1937, 0.3752], ["H", "2i", 0.2233, 0.7068, 0.233], ["H", "2i", 0.4573, 0.2514, 0.2225], ["C", "2i", 0.2274, 0.1916, 0.756], ["C", "2i", 0.2519, 0.7105, 0.4969], ["C", "2i", 0.2951, 0.71, 0.628], ["C", "2i", 0.3222, 0.2228, 0.4105], ["C", "2i", 0.3684, 0.2246, 0.5421], ["C", "2i", 0.3863, 0.7339, 0.2727], ["C", "2i", 0.4201, 0.7414, 0.409], ["C", "2i", 0.4459, 0.2379, 0.8092], ["C", "2i", 0.4898, 0.2481, 0.953], ["C", "2i", 0.4918, 0.2561, 0.326], ["O", "2i", 0.007, 0.2975, 0.1055], ["O", "2i", 0.0585, 0.1542, 0.8161], ["O", "2i", 0.2, 0.1904, 0.6243], ["O", "2i", 0.3232, 0.6242, 0.0015], ["O", "2i", 0.3422, 0.1273, 0.02]], "relaxed_in": "r²SCAN+rVV10", "starting_structure": "a measured one from the Crystallography Open Database"}, "ground_state": {"method": "r²SCAN+rVV10", "program": "dft", "energy_above_hull_meV_per_atom": 192, "band_gap_eV": 0.78, "magnetic_order": "ferromagnetic", "kind_of_order_is_decided_in_this_method": false}, "notes_on_the_results": {"notes": ["Both edges belong to the majority spin.", "The remaining notes are on the crystal's structure and ground state.", "Its volume ends 6% smaller than in the measured structure from which it began. The calculation leaves out thermal and zero-point expansion.", "The magnetic order is undecided, since the lowest states are too close to rank with confidence.", "The gap depends on the order: in r²SCAN+rVV10 and on the same k-points, another state, with opposed spins and no net moment, has a gap that is 0.06 eV wider."]}, "run_times": {"this_property": ["HSE06 single point with band energies (45 atoms, 18 k-points, bands at 6 k-points, spin-polarised): 47 s on 16 vCPUs (AMD EPYC)."]}}